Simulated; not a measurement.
{"series": "Core levels of the products of the adsorption of O on the H-ended close-packed faces of group IV", "what_changes": "the crystal", "about": "These values are gathered from the members' own records, and the series may have further members that aren't given here. A pair of members is compared in the methods that have both. The methods disagree on it if two put it in opposite orders, each by more than any stated margin, and it's otherwise too close to tell if one is within that margin. Signs are counted likewise. A percentage is null where the mean size is within the margin. Agreement between methods doesn't show that they're right.", "quantities": [{"quantity": "O 1s binding energy from the clean face's vacuum level, in eV", "methods_and_checks": ["Plane-wave PAW DFT in VASP 6.6.1, as the difference of total energies with and without a core hole, corrected on a surface for the hole's periodic images. Each functional takes the same structure, which r²SCAN+rVV10 in our DFT code relaxed, mostly from a learned potential's proposal. Each element's binding energies are tied to one measured line, so the functionals' agreement on their size shows little, and it's their changes between members that test them. The runs have a frozen core, and on our test molecules r²SCAN's 2p shifts of Al, Si, P and S were on average 6 to 7% larger than all-electron PySCF's, by up to 0.6 eV, and some metals' were off by as large a share or more. A small shift whose initial- and final-state parts nearly cancel can be off by a larger one. A member with unlike atoms of an element gives the sort that its note names. Unless the quantity names an element, that atom can be of another element from one member to the next, as the one that binds comes first. Outside metals each face has its own zero, its vacuum level, so a change of binding energy between faces includes that of their potentials, and spectra wouldn't show it as it stands. Members can differ in their site and coverage, and their own records have the known errors."], "members": [{"member": "diamond(111), with one H on each top C atom", "note": "1s of O in OH, bonded to H, and to C of the surface", "r²SCAN": 536.45, "HSE06": 536.4, "PBEsol": 536.51}, {"member": "4H-SiC(000-1), with one H on each top C atom", "note": "1s of O in OH, bonded to H, and to C of the surface", "r²SCAN": 536.06, "HSE06": 536.02, "PBEsol": 536.09}, {"member": "4H-SiC(0001), with one H on each top Si atom", "note": "1s of O in OH, bonded to H, and to Si of the surface", "r²SCAN": 537.35, "HSE06": 537.26, "PBEsol": 537.29}], "agreement": {"margin": 0.1, "all methods": {"on_each_member's_sign": {"agree": 3, "disagree": 0}, "on_each_pair's_order": {"agree": 3, "disagree": 0}}, "HSE06 against r²SCAN": {"on_each_member's_sign": {"agree": 3, "disagree": 0}, "on_each_pair's_order": {"agree": 3, "disagree": 0}, "mean_difference": -0.06, "mean_absolute_difference_as_percent_of_the_mean_size": 0.0, "mean_absolute_difference_in_changes_between_members_as_percent_of_their_mean_size": 3.9}, "PBEsol against r²SCAN": {"on_each_member's_sign": {"agree": 3, "disagree": 0}, "on_each_pair's_order": {"agree": 3, "disagree": 0}, "mean_difference": 0.01, "mean_absolute_difference_as_percent_of_the_mean_size": 0.0, "mean_absolute_difference_in_changes_between_members_as_percent_of_their_mean_size": 9.3}}}, {"quantity": "shift from the substrate's own line, of a surface atom that the species has changed, in eV", "methods_and_checks": ["Plane-wave PAW DFT in VASP 6.6.1, as the difference of total energies with and without a core hole, corrected on a surface for the hole's periodic images. Each functional takes the same structure, which r²SCAN+rVV10 in our DFT code relaxed, mostly from a learned potential's proposal. Each element's binding energies are tied to one measured line, so the functionals' agreement on their size shows little, and it's their changes between members that test them. The runs have a frozen core, and on our test molecules r²SCAN's 2p shifts of Al, Si, P and S were on average 6 to 7% larger than all-electron PySCF's, by up to 0.6 eV, and some metals' were off by as large a share or more. A small shift whose initial- and final-state parts nearly cancel can be off by a larger one. A member with unlike atoms of an element gives the sort that its note names. Unless the quantity names an element, that atom can be of another element from one member to the next, as the one that binds comes first. Outside metals each face has its own zero, its vacuum level, so a change of binding energy between faces includes that of their potentials, and spectra wouldn't show it as it stands. Members can differ in their site and coverage, and their own records have the known errors."], "members": [{"member": "diamond(111), with one H on each top C atom", "note": "1s of surface C bonded to 3 C, and to O of the species", "r²SCAN": 1.58, "HSE06": 1.61, "PBEsol": 1.53}, {"member": "4H-SiC(000-1), with one H on each top C atom", "note": "1s of surface C bonded to 3 Si, and to O of the species", "r²SCAN": 1.7, "HSE06": 1.72, "PBEsol": 1.65}, {"member": "4H-SiC(0001), with one H on each top Si atom", "note": "2p3/2 of surface Si bonded to 3 C, and to O of the species", "r²SCAN": 0.4, "HSE06": 0.39, "PBEsol": 0.35}], "agreement": {"margin": 0.1, "all methods": {"on_each_member's_sign": {"agree": 3, "disagree": 0}, "on_each_pair's_order": {"agree": 3, "disagree": 0}}, "HSE06 against r²SCAN": {"on_each_member's_sign": {"agree": 3, "disagree": 0}, "on_each_pair's_order": {"agree": 3, "disagree": 0}, "mean_difference": 0.0133, "mean_absolute_difference_as_percent_of_the_mean_size": 1.6, "mean_absolute_difference_in_changes_between_members_as_percent_of_their_mean_size": 3.1}, "PBEsol against r²SCAN": {"on_each_member's_sign": {"agree": 3, "disagree": 0}, "on_each_pair's_order": {"agree": 3, "disagree": 0}, "mean_difference": -0.05, "mean_absolute_difference_as_percent_of_the_mean_size": 4.1, "mean_absolute_difference_in_changes_between_members_as_percent_of_their_mean_size": 0.0}}}]}